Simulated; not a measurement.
{"material": "amorphous Si₉₄Zr₆ oxynitride with 93% N", "family": "silicate glasses and oxynitrides", "design": {"base": "Si", "second": "Zr", "second_percent": 6, "third": null, "third_percent": 0, "fourth": null, "fourth_percent": 0, "nitrogen": 93}, "nominal_atomic_percent": {"N": 53.68, "O": 4.04, "Si": 39.74, "Zr": 2.54}, "method": "One cell of this glass, which learned potentials quenched from the melt and DFT then relaxed. One cell's values scatter about the glass's. Springs kept the hot anions from pairing. So fast a quench leaves more disorder than a real glass has, and the composition may really crystallise or unmix. VASP then calculated the cells in r²SCAN+rVV10 at one k-point, without spin. A cell counts as relaxed if no force is over 0.15 eV/Å. A learned potential proposes how the ions follow a strain or a field, and directions in which it slides are pinned. That can leave one cell's modulus a fifth too high. The moduli are Voigt's averages, an upper bound. Neighbours are counted within 1.32 times the cation's usual distance to its three nearest anions, and their means are over the cations. The mean bond length averages each kind of bond's median. The formation energy is from the elements' crystals and molecules, whose runs had their own cutoff and k-meshes, with no correction. The electrons' responses are plain r²SCAN's. The spectrum is of independent electrons on a finer mesh, with the empty bands raised by HSE06's shift. Tauc's line is fitted where α is 30,000 to 200,000 per cm, and no gap is given where it ends well below the cells' lowest transitions. The index is at 633 nm, from ε∞ in a finite field, with that spectrum's dispersion.", "check_against_measurements": {"summary": "Against measurements on dense films and bulk glasses of oxides and oxynitrides, this method's mean error, and its root-mean-square error in a change, were: density 1% low and 5% (45 cases); Young's modulus 18% low and 21% (29 cases); index 1% high and 3% (34 cases); dielectric constant κ 3% low and 37% (76 cases); Tauc gap 13% low and 23% (31 cases, and 1 with no value). Over amorphous materials of all sorts, they were 1% high and 2% for 50 bond lengths, and 1% high and 13% for 53 coordination numbers. No formation energy or thermal conductivity was compared.", "properties": {"density": {"bar": "met", "least_change_taken_as_resolved": "12%"}, "Young's modulus": {"bar": "missed, with an error in a change of 21% (23% among films), against a bar of 11% and 64% for predicting no change", "least_change_taken_as_resolved": "26%"}, "refractive index": {"bar": "missed, with an error in a change of 4.1% among films, against a bar of 3.5% and 19% for predicting no change", "least_change_taken_as_resolved": "7%"}, "dielectric constant κ": {"bar": "missed, with an error in a change of 37% (45% among films), against a bar of 15% and 90% for predicting no change", "least_change_taken_as_resolved": "45%"}, "Tauc gap": {"bar": "missed, with an error in a change of 23%, against a bar of 9% and 39% for predicting no change", "least_change_taken_as_resolved": "26%"}, "mean bond length": {"bar": "missed, with an error in a change of 2.7% among films, against a bar of 2% and 22% for predicting no change", "least_change_taken_as_resolved": "4%"}, "mean coordination number": {"bar": "missed, with an error in a change of 13% (15% among films), against a bar of 10% and 69% for predicting no change", "least_change_taken_as_resolved": "17%"}}}, "atoms_in_the_cell": {"N": 52, "O": 4, "Si": 39, "Zr": 2}, "density_g_per_cm3": 3.222, "youngs_modulus_gpa": 258.927, "mean_coordination": 4.024, "mean_bond_length_angstrom": 1.758, "formation_energy_ev_per_atom": -1.248, "bulk_modulus_gpa": 177.083, "shear_modulus_gpa": 103.051, "failures": [], "structure_from_the_learned_potential": {"cubic_cell_side_angstrom": 10.219, "positions_angstrom": {"N": [[9.521, 1.979, 7.641], [9.659, 5.36, 7.893], [8.117, 3.812, 5.666], [5.327, 5.951, 8.731], [0.67, 3.701, 9.743], [7.076, 1.594, 3.965], [4.387, 0.676, 3.81], [2.837, 2.652, 10.037], [1.636, 3.84, 2.156], [3.163, 5.971, 0.678], [1.972, 2.341, 7.384], [0.887, 1.146, 1.302], [6.851, 1.404, 8.366], [2.09, 9.341, 3.398], [3.085, 3.942, 5.456], [0.67, 9.968, 6.589], [5.356, 4.194, 0.246], [7.278, 6.499, 6.846], [1.845, 0.304, 8.976], [1.507, 7.92, 8.092], [5.881, 8.422, 5.676], [3.296, 9.448, 6.057], [9.733, 9.681, 9.681], [6.951, 3.924, 2.511], [7.502, 3.983, 8.398], [4.582, 0.864, 8.901], [5.909, 9.347, 2.222], [5.595, 8.783, 8.18], [8.694, 0.225, 2.151], [8.305, 9.148, 7.254], [0.477, 3.543, 5.425], [7.246, 9.73, 10.148], [8.251, 7.801, 1.876], [9.216, 2.916, 2.879], [6.598, 6.901, 3.734], [5.301, 0.885, 6.293], [5.543, 3.209, 4.783], [1.708, 7.367, 5.418], [2.633, 4.939, 7.948], [8.61, 2.246, 0.226], [8.576, 5.067, 0.65], [3.443, 0.273, 1.155], [5.886, 6.76, 1.099], [9.3, 1.089, 5.054], [8.654, 8.468, 4.87], [1.756, 6.411, 2.713], [4.15, 7.474, 3.609], [4.911, 3.487, 7.663], [4.724, 5.664, 5.643], [4.251, 4.449, 2.782], [1.611, 8.576, 0.755], [7.801, 7.314, 9.355]], "O": [[0.539, 6.359, 0.003], [9.208, 6.038, 3.768], [5.395, 1.915, 1.663], [2.089, 1.456, 4.802]], "Si": [[1.442, 2.788, 0.845], [1.72, 6.911, 0.973], [1.838, 8.704, 6.569], [9.509, 0.776, 0.722], [8.135, 4.977, 7.096], [5.541, 7.663, 2.549], [5.338, 1.85, 7.682], [9.322, 9.784, 5.898], [8.655, 1.32, 3.466], [4.804, 0.479, 2.172], [5.572, 1.49, 4.731], [4.784, 5.852, 0.174], [2.967, 0.123, 4.556], [9.871, 5.092, 9.638], [5.875, 4.278, 8.843], [6.419, 7.167, 8.284], [8.188, 2.372, 8.728], [5.44, 3.548, 1.811], [1.124, 9.034, 9.377], [7.496, 9.359, 1.581], [5.306, 7.047, 4.868], [8.366, 8.943, 9.006], [2.076, 3.484, 8.709], [7.652, 6.626, 0.737], [9.361, 2.583, 5.979], [3.922, 4.648, 6.835], [1.938, 9.954, 1.768], [6.052, 0.009, 9.093], [7.526, 8.065, 6.131], [4.934, 9.431, 6.636], [1.95, 2.766, 5.731], [7.142, 3.342, 4.195], [2.804, 5.062, 2.125], [8.303, 3.527, 1.475], [4.391, 4.349, 4.483], [2.4, 7.632, 3.828], [8.267, 7.328, 3.572], [3.203, 1.01, 9.809], [0.88, 1.055, 7.734]], "Zr": [[1.185, 6.11, 7.086], [0.189, 4.481, 3.585]]}}, "structure_relaxed_by_dft": {"cubic_cell_side_angstrom": 10.218, "positions_angstrom": {"N": [[9.52, 1.981, 7.636], [9.668, 5.356, 7.881], [8.11, 3.814, 5.673], [5.323, 5.948, 8.726], [0.664, 3.702, 9.742], [7.081, 1.585, 3.967], [4.386, 0.678, 3.811], [2.836, 2.654, 10.038], [1.631, 3.836, 2.159], [3.159, 5.982, 0.677], [1.966, 2.352, 7.38], [0.886, 1.144, 1.298], [6.845, 1.425, 8.383], [2.084, 9.338, 3.407], [3.088, 3.941, 5.463], [0.667, 9.961, 6.593], [5.344, 4.194, 0.246], [7.284, 6.501, 6.844], [1.844, 0.312, 8.974], [1.52, 7.926, 8.102], [5.886, 8.431, 5.669], [3.297, 9.449, 6.057], [9.735, 9.676, 9.686], [6.947, 3.914, 2.506], [7.511, 3.994, 8.403], [4.584, 0.847, 8.902], [5.898, 9.344, 2.208], [5.602, 8.777, 8.175], [8.689, 0.224, 2.148], [8.311, 9.147, 7.253], [0.472, 3.533, 5.4], [7.252, 9.726, 10.143], [8.246, 7.802, 1.876], [9.206, 2.907, 2.88], [6.596, 6.901, 3.731], [5.305, 0.89, 6.292], [5.548, 3.211, 4.77], [1.714, 7.361, 5.428], [2.643, 4.942, 7.961], [8.615, 2.248, 0.223], [8.573, 5.066, 0.649], [3.437, 0.271, 1.16], [5.885, 6.754, 1.094], [9.303, 1.087, 5.054], [8.655, 8.467, 4.864], [1.748, 6.41, 2.716], [4.145, 7.467, 3.608], [4.924, 3.484, 7.661], [4.715, 5.672, 5.645], [4.244, 4.446, 2.782], [1.608, 8.577, 0.765], [7.803, 7.308, 9.352]], "O": [[0.535, 6.358, 0.002], [9.194, 6.026, 3.769], [5.396, 1.913, 1.658], [2.088, 1.454, 4.805]], "Si": [[1.44, 2.787, 0.846], [1.713, 6.916, 0.978], [1.842, 8.703, 6.573], [9.504, 0.775, 0.718], [8.138, 4.976, 7.091], [5.536, 7.656, 2.543], [5.335, 1.849, 7.684], [9.321, 9.786, 5.898], [8.658, 1.31, 3.465], [4.799, 0.479, 2.173], [5.576, 1.49, 4.728], [4.778, 5.851, 0.171], [2.968, 0.122, 4.557], [9.864, 5.089, 9.635], [5.88, 4.275, 8.844], [6.417, 7.161, 8.283], [8.191, 2.382, 8.726], [5.432, 3.548, 1.811], [1.129, 9.04, 9.382], [7.49, 9.361, 1.58], [5.305, 7.05, 4.868], [8.373, 8.934, 9.006], [2.074, 3.487, 8.71], [7.652, 6.626, 0.735], [9.358, 2.584, 5.975], [3.926, 4.648, 6.846], [1.929, 9.958, 1.776], [6.06, 0.008, 9.087], [7.527, 8.066, 6.127], [4.936, 9.434, 6.632], [1.949, 2.768, 5.726], [7.149, 3.341, 4.184], [2.799, 5.059, 2.119], [8.3, 3.519, 1.47], [4.39, 4.351, 4.485], [2.398, 7.628, 3.832], [8.265, 7.328, 3.565], [3.203, 1.009, 9.81], [0.884, 1.057, 7.729]], "Zr": [[1.194, 6.118, 7.111], [0.182, 4.471, 3.576]]}}, "run_times": ["melt and quench on the learned potential PET-MAD-S 1.6 (with VASP's single points, to correct its pressure), 6 runs (97 to 104 atoms): 5,161 to 7,107 s each on 4 vCPUs (AMD EPYC).", "r²SCAN+rVV10 relaxation in VASP, 6 runs (97 to 104 atoms): 237 to 510 s each on 16 vCPUs (AMD EPYC).", "r²SCAN response to a field in VASP, 4 runs (97 to 104 atoms): 763 to 1,307 s each on 16 vCPUs (AMD EPYC).", "r²SCAN+rVV10 force constants in VASP, 4 runs (97 to 104 atoms): 330 to 539 s each on 16 vCPUs (AMD EPYC, Intel Xeon).", "r²SCAN+rVV10 elastic constants in VASP, 6 runs (97 to 104 atoms): 419 to 921 s each on 16 vCPUs (AMD EPYC, Intel Xeon).", "HSE06 levels in VASP, 4 runs (97 to 104 atoms): 95 to 132 s each on 16 vCPUs (AMD EPYC).", "r²SCAN optical spectrum in VASP, 4 runs (97 to 104 atoms): 256 to 521 s each on 16 vCPUs (AMD EPYC, Intel Xeon)."]}